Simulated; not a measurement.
{"molecule": "SnCl3(StBu)", "what": "The cross section and rate for the ionisation of (tert-butanethiolato)trichlorotin by electrons, with its polarisability, in the gas", "formula": "C4H9Cl3SSn", "ligands": {"StBu": "tert-butanethiolato"}, "about": "Each species is calculated as one molecule in vacuum, in its lowest form found. Molecules are chosen to fill series, and some have never been made.", "series": ["The ions of MCl3(StBu), in the gas", "The ions of SnCl3X, in the gas"], "method": {"structure": "The lowest form found of the neutral, a singlet, from starts that the learned potential OrbMol-v2 proposed. It was relaxed in ωB97X-D3(BJ), in PySCF.", "cross_section": "The binary-encounter-Bethe (BEB) model of Kim and Rudd (Phys. Rev. A 50, 3954), a formula with no fitted constant, on the binding and kinetic energies of Hartree–Fock orbitals from PySCF 2.15.1. Those are in def2-TZVP. The level with the largest share (95%) of the orbital that ωB97X-D3(BJ)'s ion lacks is moved to ωB97M-V's vertical ionisation energy, as is any that lies above that, and the others keep Hartree–Fock's energies, which are often too deep. The rates depend strongly on those levels, so they're rougher than the peak. It's the total over all the ions that a collision gives, but leaves out excitation followed by autoionisation. Orbitals of like energies are listed together. Atoms beyond Ne have that basis uncontracted, and SBKJC core potentials, after Huo and Kim (Chem. Phys. Lett. 319, 576). Ionisation from those cores is left out.", "on_G₀W₀'s_levels": "The same sum, on ωB97X-D3(BJ)'s orbitals in that basis, with their binding energies from PySCF's G₀W₀ (density-fitted, by analytic continuation), and with no level moved. Each estimates a band of the photoelectron spectrum, without spin–orbit coupling, though beyond about 20 eV a real band often breaks up into satellites. Levels that DFT puts deeper than 40 eV only keep DFT's energies, and are marked so. A level's make-up is Löwdin's, in the free atoms' orbitals.", "dipole_and_polarisability": "ωB97M-V without its VV10 term, in PySCF, with all electrons in x2c-TZVPPall and diffuse functions. The polarisability is the electronic part alone, from the dipole in small static fields."}, "checks_against_measurements": ["On 13 measured peak cross sections of main-group molecules (etchants, CO2 and halides of Si, Ga, Ge and Sn), BEB on Hartree–Fock's levels is off by a mean of 1.54 Å² (20.6%), and it misses the limits that were set beforehand (20% in values, 50% in their differences, and 85% of those with the right sign). Its mean signed error is -9.8%, and its largest is 3.71 Å². Its differences between related molecules are 38% off, and 10 of the 11 that are clearly not zero have the right sign. On those 13, BEB on G₀W₀'s levels is off by 22.7%, and misses the limits too. On 7 more (alcohols, oxides of nitrogen and C2H2), which are too few to judge, the two are off by 12.5% and 20.6%, or 16.1% and 19.5% with a rough value for SiMe4.", "The rates, and the cross sections away from the peak, aren't checked.", "On 240 measured photoelectron bands up to 20 eV, of 50 small closed-shell molecules with no metal (matched in order), G₀W₀ is off by a mean of 0.24 eV (1.6%) and at most 1.0 eV, which passes the limit of 3% that was set beforehand. On 58 measured first bands of closed shells, many with heavy atoms, G₀W₀ is off by a mean of 0.15 eV (1.3%) and at most 0.5 eV, which passes the limit of 3% that was set beforehand. Radicals' aren't checked.", "On 16 measured polarisabilities (of hydrides, halides, three metallocenes and OsO4), ωB97M-V is off by a mean of 0.31 Å³ (3.6%), which passes the limit of 6% that was set beforehand, as do its trends. It had no case like this one, so this counts as unchecked."], "vertical_ionisation_energy_eV": {"ωB97M-V": 9.55, "PBE0-D3(BJ)": 9.38, "r²SCAN-D4": 9.31, "B2GP-PLYP-D3(BJ)": 9.51}, "Hartree–Fock_orbitals_[binding_eV,kinetic_eV,electrons]": [[10.5, 21.4, 2, "moved to the ionisation energy"], [11.7, 23.0, 2], [12.5, 27.4, 2], [12.7, 24.1, 6], [13.1, 22.8, 4], [13.8, 31.5, 4], [13.9, 22.6, 2], [14.5, 22.1, 4], [14.8, 26.7, 2], [15.6, 25.6, 4], [17.2, 24.4, 6], [18.2, 18.9, 2], [20.7, 32.1, 2], [26.0, 18.5, 2], [26.2, 34.2, 4], [29.4, 14.6, 4], [30.2, 13.8, 2], [31.0, 30.5, 2], [306.4, 435.9, 8]], "BEB_cross_section_Å²": {"10 eV": 0.0814, "12 eV": 0.494, "15 eV": 2.75, "20 eV": 8.73, "30 eV": 17.2, "50 eV": 24.1, "70 eV": 25.3, "100 eV": 24.4, "200 eV": 19.0, "500 eV": 10.9, "1000 eV": 6.55}, "its_peak": {"eV": 71, "Å²": 25.3}, "BEB_rate_coefficient_for_Maxwellian_electrons_m³_per_s": {"kT = 2 eV": {"value": 4.3e-16, "with_the_methods'_highest_and_lowest_ionisation_energies": [4.3e-16, 4.7e-16]}, "kT = 3 eV": {"value": 4.1e-15, "with_the_methods'_highest_and_lowest_ionisation_energies": [4.1e-15, 4.2e-15]}, "kT = 5 eV": {"value": 3e-14, "with_the_methods'_highest_and_lowest_ionisation_energies": [3e-14, 3.1e-14]}, "kT = 10 eV": {"value": 1.7e-13, "with_the_methods'_highest_and_lowest_ionisation_energies": [1.7e-13, 1.7e-13]}}, "on_G₀W₀'s_levels": {"G₀W₀_levels_[binding_eV,kinetic_eV,electrons,make-up]": [[9.8, 22.0, 2, "85% S 3p"], [11.1, 24.2, 2, "46% S 3p, 36% Cl 3p"], [11.8, 25.1, 8, "79% Cl 3p"], [12.2, 23.1, 4, "92% Cl 3p"], [12.8, 32.3, 4, "63% C 2p, 24% H 1s"], [13.0, 22.6, 2, "54% Cl 3p"], [13.7, 22.3, 4, "64% Cl 3p"], [13.7, 27.6, 2, "44% C 2p, 32% H 1s"], [14.5, 25.5, 4, "54% C 2p, 30% H 1s"], [15.8, 26.1, 4, "62% C 2p, 24% H 1s"], [16.0, 22.6, 2, "49% C 2p, 21% H 1s"], [16.9, 19.8, 2, "31% Cl 3p, 21% Sn 5s"], [18.6, 31.5, 2, "27% C 2p, 24% C 2s"], [22.3, 18.8, 2, "50% S 3s"], [23.0, 35.3, 4, "47% C 2s, 32% H 1s"], [24.8, 14.7, 4, "88% Cl 3s"], [25.6, 14.7, 2, "75% Cl 3s"], [26.5, 29.3, 2, "53% C 2s"], [280.4, 435.5, 8, "99% C 1s", "DFT's"]], "BEB_cross_section_Å²": {"10 eV": 0.027, "12 eV": 0.56, "15 eV": 3.96, "20 eV": 10.9, "30 eV": 20.4, "50 eV": 27.6, "70 eV": 28.7, "100 eV": 27.3, "200 eV": 21.0, "500 eV": 12.0, "1000 eV": 7.16}, "its_peak": {"eV": 68, "Å²": 28.7}, "BEB_rate_coefficient_for_Maxwellian_electrons_m³_per_s": {"kT = 2 eV": 5.6e-16, "kT = 3 eV": 5.3e-15, "kT = 5 eV": 3.7e-14, "kT = 10 eV": 2e-13}, "agreement": "Its first level, at 9.84 eV, is 3% above ωB97M-V's vertical ionisation energy. Its peak is 13% above that on Hartree–Fock's levels, and its rate at kT = 3 eV is 29% above theirs."}, "in_ωB97M-V": {"dipole_moment_D": 3.89, "mean_polarisability_Å³": 22.5}, "atoms_in_ωB97X-D3(BJ)_Å": "Sn 0.000 0.000 0.000; Cl 1.988 -0.026 1.153; Cl 0.579 0.479 -2.170; Cl -1.209 1.793 0.754; C 0.550 -3.595 1.350; C -0.181 -3.312 0.036; C 0.806 -3.048 -1.100; C -1.107 -4.480 -0.326; S -1.341 -1.888 0.272; H -0.164 -3.784 2.165; H 1.189 -4.486 1.233; H 1.192 -2.751 1.642; H 0.290 -2.750 -2.024; H 1.385 -3.964 -1.304; H 1.537 -2.266 -0.837; H -1.863 -4.647 0.457; H -1.627 -4.295 -1.278; H -0.510 -5.401 -0.426", "run_times": ["ωB97X-D3(BJ) relaxations of a neutral species, with its vibrations, and its single points in four functionals and with spin–orbit coupling, and its ions at that structure, its Hartree–Fock orbitals and its dipole in small fields, in PySCF (18 atoms): 1,059 s on 16 vCPUs (AMD EPYC).", "ωB97X-D3(BJ) single points of a neutral and its cation, with the neutral's Hartree–Fock orbitals and G0W0 levels, in PySCF (18 atoms): 302 s on 16 vCPUs (Intel Xeon)."]}